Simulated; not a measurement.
{"material": "amorphous Si₃N₄", "defect": "Tl in place of Si", "method": "These results are calculated by density functional theory, in the hybrid HSE06 unless a key names another functional. The film is modelled by 6 periodic cells, with no surface, which were chosen from 32 for a low energy, a wide gap and few dangling bonds. First learned NEP potentials quenched them from the melt at about 20 K/ps and a chosen density, with springs against gas molecules, and the learned PET-MAD-S 1.6 annealed those. r²SCAN then aged each by keeping whichever of over 100 local disturbances lowered it, and r²SCAN+rVV10 relaxed it to zero stress. Plain r²SCAN then relaxed its atoms once more. Each site is a random Si atom of a cell. The film only relaxes about the defect, and isn't melted or annealed with it, so an impurity that was there during growth may be bonded otherwise. Our plane-wave PAW DFT code relaxed each charge at fixed volume and spin, first in r²SCAN (500 eV) from distorted starts and from the neighbouring charges' structures, and then in HSE06 (450 eV) from the best of those, at Γ. Spin–orbit coupling and zero-point motion are left out. Charged cells have Kumagai and Oba's correction, and vertical levels that of Gake et al., both in our own code, with the film's dielectric constants from perturbation theory in r²SCAN, at Γ in one to three of its cells.", "known_error": "In our tests, mostly on vacancies, H and main-group guests in oxides and nitrides, a site's thermodynamic level in HSE06 moved by 0.05 eV in VASP at the same structures (root mean square), by 0.2 in a cell four times as large, and by 0.2 with 60% more starts, which moved a mean of six sites by 0.1. Most hardly moved, and a few by 1 eV or more. Those starts moved HSE06's vertical levels by 0.4 eV, and formation energies in both HSE06 and r²SCAN by 0.2, apart from two sites in Si₃N₄. Where we compared them, HSE06's gaps of such cells lay from about 1.5 eV under measured ones (SiO₂ and AlN) to about 1 over (Nb₂O₅), so whether a level near an edge is in a real film's gap isn't settled.", "check_against_measurements": "We found no measured level of an identified defect in an amorphous nitride. In HSE06, eleven vertical levels in amorphous oxides were 0.9 eV from measured absorption, photoemission and detrapping energies (root mean square), which misses our bar of 0.6, though an absorption also has the attraction that these leave out. The error in a change was 1.2 eV, against 2.1 for predicting none. HSE06's thermodynamic levels in two silicate glasses failed against redox potentials in melts: under 80% of pairs were in order, and changes were worse than predicting none. A melt compensates each charge and these cells don't, and the errors follow the defect's charge, by about 1 eV for each unit.", "definitions": "A level is the Fermi level at which two relaxed charges are equal in energy, whatever barrier lies between them. A vertical level keeps the atoms of its first charge, and has no attraction between electron and hole. Each method's edges are its own highest filled and lowest empty levels of the same cell with nothing added. They can be tail states, and they and the film's own traps can lie on the miscoordinated atoms that a fast quench leaves. U is the level at which a charge gains an electron less that at which it loses one. It is given only at sites where every carrier is on or beside the defect, and the spin on the Tl changes in both steps with no bond between anions made or broken, so its mean needn't be the difference of the mean levels. A carrier counts as spread if under about half of it lies in a sphere of 15 atoms' volume. So small a cell can't hold a shallow, hydrogen-like state. A state with no unpaired electron is spin-restricted. Each method has its own state of each charge, which is the lowest that it found, except that one with a spread carrier has to be 0.7 eV lower to count, and one with a carrier trapped elsewhere 0.5 eV. Charges that weren't tried can be lower, as the film itself can trap further carriers. A bond is any contact within 0.45 Å of the covalent radii's sum that no third atom bridges at over 80°. Formation energies have the Fermi level at the method's own valence edge, and exchange atoms with hcp Tl and Si. They leave out what the glass itself gained, where undoing the defect shows a gain. If the Tl held all the change, its formal valence would be the charge plus 4. An atom's spin or share is that in its Voronoi cell.", "charges_tried": ["0", "−1", "−2", "−3"], "site": "2 of 6", "place_angstrom": [6.01, 0.01, 8.06], "bonds_of_the_Si_that_was_there_in_r2scan": "N at 1.69, N at 1.72, N at 1.74, N at 1.85 Å", "the_host_cells_atoms_by_number_of_bonds_in_r2scan": {"N": {"2": 1, "3": 60, "4": 3}, "Si": {"4": 46, "5": 2}}, "structure_before_relaxing_made_from_the_r2scan_host": {"lattice_angstrom": [[10.619, -0.158, -0.106], [-0.158, 10.69, -0.141], [-0.106, -0.141, 10.479]], "positions_angstrom": {"N1": [0.55, 4.46, 7.62], "N2": [4.6, 6.64, 1.6], "N3": [0.06, 0.04, 9.48], "N4": [8.17, 7.61, 5.54], "N5": [5.01, 1.41, 7.91], "N6": [9.99, 6.92, 7.73], "N7": [3.79, 0.19, 2.84], "N8": [1.54, 6.43, 2.78], "N9": [5.34, 2.45, 2.53], "N10": [9.63, 4.79, 9.61], "N11": [8.57, 9.39, 0.23], "N12": [2.85, 2.61, 3.83], "N13": [8.96, 4.4, 1.33], "N14": [6.06, 8.9, 1.23], "N15": [9.39, 5.34, 3.94], "N16": [0.97, 1.73, 7.36], "N17": [8.9, 1.53, 7.37], "N18": [7.3, 2.91, 9.3], "N19": [1.65, 4.62, 5.12], "N20": [2.07, 8.1, 8.61], "N21": [0.48, 9.07, 1.73], "N22": [0.34, 3.34, 2.8], "N23": [2.88, 5.61, 7.9], "N24": [4.03, 3.67, 6.18], "N25": [1.42, 6.94, 6.08], "N26": [4.28, 9.87, 5.14], "N27": [3.47, 9.45, 0.34], "N28": [5.15, 1.53, 4.97], "N29": [1.36, 10.52, 4.1], "N30": [-0.05, 8.21, 4.43], "N31": [8.09, 2.64, 3.16], "N32": [10.11, 2.69, 4.92], "N33": [9.4, 1.93, 0.3], "N34": [3.03, 3.09, 8.62], "N35": [6.72, 2.96, 6.47], "N36": [8.3, 8.12, 2.8], "N37": [1.63, 1.11, 1.49], "N38": [6.93, 7.29, 7.66], "N39": [3.98, 5.3, 3.74], "N40": [2.85, 8.22, 4.15], "N41": [4.43, 7.19, 9.51], "N42": [4.89, 9.41, 8.45], "N43": [5.58, 4.73, 8.1], "N44": [5.77, 7.71, 4.06], "N45": [2.2, 6.57, 0.4], "N46": [4.1, 1.62, 0.25], "N47": [9.72, 0.06, 5.54], "N48": [6.36, 5.55, 5.37], "N49": [7.35, 0.08, 9.34], "N50": [6.81, -0.2, 6.52], "N51": [6.74, 5.3, 2.7], "N52": [0.83, 9.57, 6.78], "N53": [9.88, 0.44, 2.74], "N54": [7.0, 0.95, 1.13], "N55": [2.98, 3.95, 1.55], "N56": [4.83, 7.48, 6.45], "N57": [7.17, 5.92, -0.07], "N58": [9.87, 6.99, 0.83], "N59": [8.34, 4.55, 7.32], "N60": [5.41, 4.22, 0.36], "N61": [8.78, 9.35, 7.65], "N62": [2.68, 0.18, 8.81], "N63": [6.59, 10.54, 3.47], "N64": [0.72, 2.88, 10.04], "Si65": [0.19, 9.79, 5.16], "Si66": [4.62, 8.1, 0.63], "Si67": [0.58, 10.62, 2.52], "Si68": [3.36, 0.32, 1.18], "Si69": [1.91, 2.86, 2.38], "Si70": [5.16, 2.37, 6.41], "Si71": [3.22, 4.07, 4.69], "Si72": [8.54, 7.73, 7.23], "Si73": [5.89, 0.03, 5.09], "Si74": [6.84, 1.52, 2.72], "Si75": [4.31, 8.19, 5.04], "Si76": [7.69, 1.59, 10.31], "Si77": [8.51, -0.06, 6.72], "Si78": [5.98, 5.63, 1.19], "Si79": [5.6, 5.83, 3.87], "Si80": [3.21, 9.35, 9.07], "Si81": [0.13, 4.29, 4.31], "Si82": [1.45, 7.29, 4.33], "Si83": [6.7, 8.83, 2.92], "Si84": [3.69, 1.57, 9.02], "Si85": [9.71, 1.98, 3.33], "Si86": [8.93, 9.93, 9.21], "Si87": [9.95, 3.58, 0.15], "Si88": [8.23, 4.39, 2.87], "Si89": [1.65, 5.39, 6.66], "Si90": [4.47, 3.08, 1.15], "Si91": [3.94, 4.32, 7.79], "Si92": [1.3, 3.11, 8.44], "Si93": [10.22, 1.64, 6.21], "Si94": [6.99, 10.07, 0.37], "Si95": [4.25, 1.71, 3.57], "Si96": [9.39, 8.5, 1.46], "Si97": [3.05, 5.73, 2.02], "Si98": [9.09, 7.19, 4.14], "Si99": [6.51, 7.19, 5.89], "Si100": [0.37, 1.46, 0.15], "Si101": [1.14, 0.17, 8.07], "Si102": [8.85, 5.76, 0.32], "Si103": [7.93, 2.86, 7.65], "Si104": [2.77, 6.66, 9.3], "Si105": [0.94, 7.31, 1.36], "Si106": [5.31, 7.75, 8.09], "Si107": [6.71, 4.64, 6.7], "Si108": [2.96, 9.94, 4.0], "Si109": [6.38, 4.36, 9.57], "Si110": [0.9, 7.96, 7.35], "Si111": [9.78, 5.19, 8.0], "Tl112": [6.01, 0.01, 8.06]}}, "gap_in_hse06_ev": 4.48, "gap_in_r2scan_ev": 3.59, "levels": [{"charges": "0/−1", "above_valence_edge_in_hse06_ev": 0.7, "below_conduction_edge_in_hse06_ev": 3.78, "above_valence_edge_in_r2scan_ev": 0.2, "notes_on_hse06": ["Here a carrier lies mainly on the film's atoms beyond the defect's first neighbours at charge 0, in a trap that the film has anyway or that the defect made."]}, {"charges": "−1/−2", "above_valence_edge_in_hse06_ev": 3.78, "below_conduction_edge_in_hse06_ev": 0.7, "above_valence_edge_in_r2scan_ev": 3.02, "notes_on_hse06": ["Here a carrier lies mainly on the film's atoms beyond the defect's first neighbours at charge −2, in a trap that the film has anyway or that the defect made."]}, {"charges": "−2/−3", "above_valence_edge_in_hse06_ev": 3.41, "below_conduction_edge_in_hse06_ev": 1.07, "above_valence_edge_in_r2scan_ev": 2.78, "notes_on_hse06": ["Here a carrier lies mainly on the film's atoms beyond the defect's first neighbours at charge −2, in a trap that the film has anyway or that the defect made."]}, {"charges": "−1/−3", "above_valence_edge_in_hse06_ev": 3.6, "below_conduction_edge_in_hse06_ev": 0.88, "above_valence_edge_in_r2scan_ev": 2.9}], "vertical_levels": [{"from_charge": "−3", "to_charge": "−2", "above_valence_edge_in_hse06_ev": 2.26, "below_conduction_edge_in_hse06_ev": 2.22}], "states_in_hse06": [{"charge": "0", "unpaired_electrons": 1, "carriers": "some trapped elsewhere in the film", "lowest_of_the_charges_tried_at_fermi_levels": "below 0.70 eV", "formation_energy_in_r2scan_ev": 7.17, "bonds_of_the_added_Tl": "N at 2.03, N at 2.07, N at 2.11, N at 2.22 Å", "atoms_with_most_spin": [{"atom": "N53", "spin": 0.73, "from_the_added_atom_angstrom": 6.4, "bonds": "Si at 1.71, Si at 1.73 Å"}, {"atom": "N47", "spin": 0.1, "from_the_added_atom_angstrom": 4.6, "bonds": "Si at 1.71, Si at 1.72, Si at 1.79 Å"}], "other_minima": [{"uncorrected_energy_over_this_in_hse06_ev": 0.32, "unpaired_electrons": 1}, {"uncorrected_energy_over_this_in_hse06_ev": 0.61, "unpaired_electrons": 1}], "unpaired_electrons_tried_in_either_method": [1], "starts": {"HSE06": 3, "r²SCAN": 8}, "largest_force_ev_per_angstrom": 0.029, "relaxed_positions_of_atoms_that_moved_over_0.15_angstrom": {"N5": [4.82, 1.71, 7.85], "N33": [9.47, 1.89, 0.51], "N41": [4.43, 6.99, 9.56], "N42": [4.77, 9.17, 8.64], "N49": [7.61, 0.09, 9.45], "N50": [7.02, -0.36, 6.15], "N63": [6.56, 10.56, 3.31]}}, {"charge": "−1", "unpaired_electrons": 0, "lowest_of_the_charges_tried_at_fermi_levels": "above 0.70 eV and below 3.60 eV", "formation_energy_in_r2scan_ev": 7.37, "correction_included_in_hse06_ev": 0.03, "bonds_of_the_added_Tl": "N at 2.03, N at 2.07, N at 2.11, N at 2.21 Å", "unpaired_electrons_tried_in_either_method": [0], "starts": {"HSE06": 1, "r²SCAN": 7}, "largest_force_ev_per_angstrom": 0.043, "relaxed_positions_of_atoms_that_moved_over_0.15_angstrom": {"N5": [4.8, 1.7, 7.84], "N41": [4.43, 6.99, 9.56], "N42": [4.75, 9.17, 8.61], "N49": [7.6, 0.08, 9.45], "N50": [7.02, -0.37, 6.15], "N63": [6.57, 10.56, 3.32]}}, {"charge": "−2", "unpaired_electrons": 1, "carriers": "some trapped elsewhere in the film", "formation_energy_in_r2scan_ev": 10.39, "correction_included_in_hse06_ev": 0.51, "bonds_of_the_added_Tl": "N at 2.05, N at 2.12, N at 2.15, N at 2.17 Å", "atoms_with_most_spin": [{"atom": "Si94", "spin": 0.46, "from_the_added_atom_angstrom": 2.9, "bonds": "N at 1.75, N at 1.77, N at 1.79, N at 2.00 Å"}, {"atom": "N49", "spin": 0.14, "from_the_added_atom_angstrom": 2.2, "bonds": "Si at 1.69, Si at 1.70, Si at 2.00, Tl at 2.15 Å"}], "other_minima": [{"uncorrected_energy_over_this_in_hse06_ev": 0.77, "unpaired_electrons": 1, "carriers": "on or beside the defect"}], "unpaired_electrons_tried_in_either_method": [1], "starts": {"HSE06": 3, "r²SCAN": 13}, "largest_force_ev_per_angstrom": 0.012, "relaxed_positions_of_atoms_that_moved_over_0.15_angstrom": {"N5": [4.81, 1.64, 7.88], "N20": [1.89, 8.04, 8.75], "N33": [9.47, 1.99, 0.48], "N42": [4.41, 9.15, 8.14], "N49": [7.78, 0.26, 9.36], "N50": [6.98, -0.32, 6.26], "N56": [4.77, 7.28, 6.34], "Si80": [3.04, 9.32, 9.08], "Si106": [5.13, 7.62, 8.01], "Tl112": [6.0, -0.08, 8.19]}}, {"charge": "−3", "unpaired_electrons": 0, "carriers": "on or beside the defect", "lowest_of_the_charges_tried_at_fermi_levels": "above 3.60 eV", "formation_energy_in_r2scan_ev": 13.17, "correction_included_in_hse06_ev": 1.38, "bonds_of_the_added_Tl": "N at 2.16, N at 2.18, N at 2.29, N at 2.31, Si at 2.59 Å", "unpaired_electrons_tried_in_either_method": [0, 2], "starts": {"HSE06": 1, "r²SCAN": 19}, "largest_force_ev_per_angstrom": 0.011, "relaxed_positions_of_atoms_that_moved_over_0.15_angstrom": {"N5": [4.85, 1.56, 7.92], "N17": [8.95, 1.65, 7.2], "N20": [1.8, 8.02, 8.79], "N33": [9.53, 2.02, 0.59], "N38": [6.78, 7.37, 7.58], "N42": [4.21, 9.09, 7.92], "N49": [8.03, 0.48, 9.2], "N50": [6.93, -0.27, 6.39], "N56": [4.75, 7.19, 6.28], "N62": [2.58, 0.23, 8.92], "Si76": [7.89, 1.62, 10.36], "Si80": [2.98, 9.3, 9.02], "Si94": [6.84, 9.98, 0.22], "Si106": [5.04, 7.62, 7.93], "Tl112": [5.97, -0.23, 8.5]}}]}